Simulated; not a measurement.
{"formula": "KZnB3O6", "space_group": "P-1", "property": "large polarons", "method": {"name": "r²SCAN, by Fröhlich's model and Feynman's solution of it, from the band masses, the Born charges and the vibrations at Γ", "program": "dft", "known_error": "In our tests on six simple semiconductors and halides, the electrons' coupling lay within 20% of the value that follows from measurements in five (listed by Devreese, arXiv:cond-mat/0004497) and was half of it in CuCl (whose measured phonon we took from memory), and holes, edges of d or f bands and compounds of Pb, Bi or Po weren't tested."}, "notes": ["Masses are in electron masses, at the polar phonons' energy from each band edge, and α is the Fröhlich coupling. The model leaves out short-range forces, which can trap a carrier whatever its α.", "Here k is in the reciprocal vectors of the cell that is given.", "The remaining notes are on the crystal's structure and ground state.", "The gap in r²SCAN is typically 20 to 30% too narrow, by our tests."], "structure": {"cell": {"a": 6.737, "b": 6.927, "c": 7.058, "alpha": 63.16, "beta": 72.05, "gamma": 68.97}, "sites": [["K", "2i", 0.2413, 0.2049, 0.4212], ["Zn", "2i", 0.1733, 0.8522, 0.1284], ["B", "2i", 0.2033, 0.3165, 0.8331], ["B", "2i", 0.2555, 0.6805, 0.5662], ["B", "2i", 0.4039, 0.5055, 0.9057], ["O", "2i", 0.1292, 0.1389, 0.8815], ["O", "2i", 0.1761, 0.4931, 0.6342], ["O", "2i", 0.2198, 0.8513, 0.3798], ["O", "2i", 0.3032, 0.3276, 0.9675], ["O", "2i", 0.3585, 0.5832, 0.0841], ["O", "2i", 0.3617, 0.6862, 0.7013]], "relaxed_in": "r²SCAN", "starting_structure": "a measured one from the Crystallography Open Database"}, "values": {"electron_frohlich_coupling": 2.71, "electron_polaron_binding_meV": 172, "electron_polaron_mass_m_e": 1.0, "hole_frohlich_coupling": null, "hole_polaron_binding_meV": null, "hole_polaron_mass_m_e": null, "mean_longitudinal_polar_phonon_meV": 61}, "ground_state": {"method": "r²SCAN", "program": "dft", "energy_above_hull_meV_per_atom": 6, "magnetic_order": "none"}, "notes_on_the_results": {"notes": ["ε∞ is 2.47 and ε₀ is 5.28, and 1/ε∞ − 1/ε₀, as a mean over directions, is 0.216. The longitudinal polar modes that screen most lie between 20 and 184 meV. One mean stands for them only roughly.", "Electrons, at Γ: the conductivity mass is 0.59, and α uses ⟨√m⟩² = 0.59. Summed over the polar modes, α is 2.71, and with a mean phonon of 61 meV the length √(ħ/2mω) is 10.3 Å. The polaron is bound by 172 meV, and its mass is 1.0.", "Holes, at a point near k = (0.2, 0.46, −0.15): the conductivity mass is 4.2, and α uses ⟨√m⟩² = 4.2. Summed over the polar modes, α is 7.48, and with a mean phonon of 59 meV the length √(ħ/2mω) is 3.9 Å. The polaron is bound by 522 meV, and its mass is 110. With the band's anisotropy, the coupling adds to the polaron's mass, to first order, as α = 8.48 would in a round band. By direction and band, the masses run from about 1.7 to 11 or more, so one mass stands for them only roughly. The polaron's binding and mass are unsure, since so strongly coupled a carrier may well trap itself and hop, which a large polaron's model doesn't describe. None of these numbers for the holes counts as a value, since in r²SCAN another valley, or a flat stretch of the band, lies within 0.05 eV of their edge, and the model leaves that out.", "Each band within 0.12 eV of an edge is calculated out to 0.4 Å⁻¹ from it, and interpolated smoothly between the calculated directions. The conductivity mass is from the carriers' mean squared speed in those bands, by Boltzmann's weights. Their kT is set to two fifths of the phonons' energy, so that a parabolic band's current would be carried at that energy.", "For the coupling and the range of masses, a band is taken as a parabola in each direction, which understates α and the polaron's mass where it flattens further out. Where it doesn't reach the phonons' energy, the parabola is fitted where it comes nearest to that, and is rough. In the coupling, a split-off band counts by its Boltzmann factor at 300 K, or is left out if it's over 0.04 eV away and flat in some direction. A polaron's mass is the conductivity mass times the factor that Feynman's whole solution gives for the ellipsoid that best fits its band."]}, "run_times": {"this_property": ["r²SCAN DFPT Γ-point phonons, permittivity and Born charges with their ground state (22 atoms, 48 k-points, further k-points of its own for the field's response): 53 s on 16 vCPUs (AMD EPYC).", "r²SCAN single point with band energies, 2 runs (22 atoms, 48 k-points): 11 s (bands at 189 k-points) and 19 s (bands at 393 k-points) on 16 vCPUs (AMD EPYC).", "r²SCAN single point with band energies (22 atoms, 48 k-points, bands at 1 k-point): 15 s on 4 vCPUs (AMD EPYC).", "Together these used 23 vCPU-minutes."]}}